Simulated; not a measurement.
{"formula": "CsKAu4P2", "space_group": "I-4m2", "property": "Bader charges", "method": {"name": "r²SCAN+rVV10, with Bader's analysis of the density", "program": "our DFT code", "known_error": "In our tests on over 100 crystals, our DFT code's and VASP's mean charges of an element differed by 0.01 e in the median, and by about 0.3 e at most, in perchlorates, where our DFT code's match a calculation with all the electrons."}, "notes": ["Sites are numbered by element in the order of the structure's list, and are given only where an element's atoms differ by 0.05 e or more.", "A Bader charge is not an oxidation state: in a salt it's usually smaller, and in an alloy it also counts how the atoms share the space.", "Our own script averages the atoms' charges, and gives any maximum of the density on a bond between two like atoms of a non-metal or metalloid to those atoms.", "The values leave out spin–orbit coupling.", "The remaining notes are on the crystal's structure and ground state.", "With spin–orbit coupling a gap in r²SCAN+rVV10 is usually too narrow, so it needn't be nearer the real one than the gap without."], "caution": "The crystal's structure or ground state is in some doubt; see the notes after the results.", "values": {"mean_charges_e": {"Cs": 0.81, "K": 0.86, "Au": -0.33, "P": -0.17}, "charges_of_unlike_sites_e": {"P1": -0.21, "P2": -0.13}, "mean_basin_volumes_Å3": {"Cs": 40.5, "K": 26.0, "Au": 33.0, "P": 23.3}}, "structure": {"cell": {"a": 5.853, "c": 14.529}, "sites": [["Cs", "2a", 0, 0, 0], ["K", "2c", 0, 0.5, 0.25], ["Au", "8i", 0.2475, 0, 0.3735], ["P", "2b", 0, 0, 0.5], ["P", "2d", 0, 0.5, 0.75]], "relaxed_in": "r²SCAN+rVV10", "starting_structure": "a calculated one from the Open Quantum Materials Database"}, "ground_state": {"method": "r²SCAN+rVV10", "program": "our DFT code", "energy_above_hull_meV_per_atom": 49, "magnetic_order": "none"}, "notes_on_the_results": {"notes": ["The remaining notes are on the crystal's structure and ground state.", "The crystal's relaxation began in space group I-4 with 8 atoms in the primitive cell, and ended within 0.03 Å of the higher symmetry of space group I-4m2.", "At its size, the gap in r²SCAN+rVV10 is typically 20 to 40% too narrow, by our tests, and can be under half the real one."]}, "run_times": {"this_property": ["Our DFT code, r²SCAN+rVV10 single point with Bader charges (8 atoms, 147 k-points): 57 s on 4 vCPUs (Intel Xeon)."]}}